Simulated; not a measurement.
{"formula": "DyHg2", "space_group": "P6/mmm", "property": "optical response and colour of a metal", "method": {"name": "r²SCAN", "program": "our DFT code", "known_error": "In our tests on 21 metals, its reflectance near 633 nm missed the measured one by 4 percentage points in the median, but by 19 to 28 in copper, TiN and AuAl₂, and in an earlier test by 38 in VN."}, "notes": ["The spectrum is that of independent particles, without local fields or spin–orbit coupling. The free electrons' damping isn't calculated, but taken as 0.1 eV. The transitions between bands are smeared by 0.1 eV, and their lifetimes, which would smooth peaks and dips, are left out.", "A reflectance is a flat surface's at normal incidence, and the colour is that of its mirror reflection in daylight. They and ε are means over polarisations. The film is free-standing and has that mean ε, and the sunlight is AM1.5G. The sphere is far smaller than the wavelength, and a value for a range is a mean over photon energy. The dip is the lowest clear local minimum from 390 to 750 nm, and its place is only rough.", "These are the figures of the magnetic order that is given, and can change much with that order. The plasma energy and colour can be far off if the moments are false. The 4f electrons of Dy are held in the core, so every transition from or to them is missing.", "The lowest plasmon is taken as the first energy at which ε₁ rises through zero with an ε₂ under 2, or under 5 if that zero is sharp. The strongest peak of energy loss can lie far higher. Over 8 eV ε₁ often grazes zero, so the plasmon can be many eV wide, and another zero could have counted. Its energy hasn't been tested against measurement.", "The remaining notes are on the crystal's structure and ground state.", "Dy is calculated as trivalent, with its 4f electrons held in the core, so their moment and levels are left out. Its PAW file is pslibrary's, regenerated with an added f projector that was set by agreement with VASP.", "The ground state's values with spin–orbit coupling are our DFT code's without it, plus the changes that VASP finds in r²SCAN, since our DFT code can't add it with our PAW files that hold 4f electrons in the core."], "caution": "The crystal's structure or ground state is in some doubt; see the notes after the results.", "structure": {"cell": {"a": 4.861, "c": 3.455}, "sites": [["Dy", "1a", 0, 0, 0], ["Hg", "2d", "1/3", "2/3", 0.5]], "relaxed_in": "r²SCAN", "starting_structure": "a measured one from the Crystallography Open Database"}, "values": {"unscreened_plasma_energy_of_free_electrons_eV": 5.5, "least_unscreened_plasma_energy_over_polarisations_eV": 4.69, "polarisation_of_plasmon_and_onset": "along c", "lowest_plasmon_eV": 10.76, "interband_onset_eV": null, "reflectance_percent": {"450 nm": 45, "550 nm": 52, "633 nm": 56, "650 nm": 56}, "permittivity_at_633_nm": {"ε1": -3.4, "ε2": 19}, "dip_in_reflectance": {"wavelength_nm": 430, "reflectance_percent": 45}, "interband_ε2": {"0.5 eV": 18, "0.75 eV": 18, "1 eV": 21, "1.25 eV": 25, "1.5 eV": 20, "2 eV": 18, "3 eV": 13, "5 eV": 7.9}, "plasmonic_quality_−ε1/ε2_at_633_nm": 0.18, "colour_CIELAB": {"L*": 77, "a*": 2, "b*": 6, "C*": 7}, "sunlight_absorbed_by_an_opaque_piece_percent": 41, "daylight_through_a_10_nm_film_percent": 29, "width_of_hyperbolic_range_eV": 0.0, "absorption_of_a_small_sphere_in_water_um2_per_um3": {"400 to 700 nm": 18, "700 to 1350 nm": 6.0}, "mean_interband_ε2_from_800_to_2500_nm": 21}, "ground_state": {"method": "r²SCAN", "program": "our DFT code", "energy_above_hull_meV_per_atom": 13, "magnetic_order_without_4f_moments": "ferromagnetic"}, "notes_on_the_results": {"notes": ["The free electrons' plasma energy is 5.50 eV (4.7 across c and 6.8 along c). The plasmon is given for light polarised along c, where the crystal conducts best. That polarisation's ε₁ first rises through zero at 4.44 eV, but with an ε₂ of 5.6 that is too damped to count as a plasmon. The lowest zero that is sharp, or has little loss, is the plasmon at 10.76 eV.", "Up to 8 eV, the mean ε₂ of the transitions between bands has local peaks of 25 at 1.3 eV and 14 at 3.4 eV. For light polarised along c, the ε₂ of the transitions between bands is already over 1 at 0.3 eV, the lowest energy that is looked at, so no onset is given. A clear window, in which it stays under 1 just above the plasmon, is looked for only where the plasmon lies under 5 eV.", "At 633 nm, depending on the polarisation, it reflects 59% across c and 50% along c, a contrast of 8 points by the unrounded values.", "Between 0.5 and 5 eV, a small sphere of it in water absorbs with its most prominent peak at 4.20 eV, where its cross-section for each volume is 56 μm² per μm³ and ε is −1.9 + 5.2i for the polarisation that absorbs most. The sphere's plasmon needs ε₁ near −3.5 and a small ε₂.", "From 2.56 eV to 3.41 eV, ε₁ is negative for one polarisation and positive for another, and that is the widest of several such stretches. But to count as hyperbolic it has to be larger in size than ε₂ in both, and no such range is 0.05 eV wide. Within that stretch it comes nearest at 3.18 eV, where ε is 2.0 + 15i across c and −1.5 + 11i along c.", "The remaining notes are on the crystal's structure and ground state.", "Learned potentials relaxed some other structures of this formula and put them higher, and DFT didn't calculate them, so one may still be lower.", "DFT often gives a metal weak moments, outside its 4f shells, that the real one lacks, so this one's may not be real."]}, "run_times": {"this_property": ["Our DFT code, r²SCAN single point with independent-particle optics (3 atoms, 3,724 k-points, 26 empty bands, spin-polarised): 12 min on 4 vCPUs (AMD EPYC)."]}}